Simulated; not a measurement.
{"property": "hyperfine couplings of a paramagnetic defect, as ESR and ENDOR would see them", "host": "silicon", "formula": "Si", "defect": "B on a site of Si next to Te on a site of Si", "symbol": "B_Si–Te_Si", "charge": 0, "spin_S": "1/2", "method": "Every coupling is calculated by DFT, and not measured, in the plane-wave PAW program VASP 6.6.1 (a patched build), with the tensors as in Szász, Hornos, Marsman and Gali (Phys. Rev. B 88, 075202). Each is under its method's name: the screened hybrid HSE06; DD-PBE0, an unscreened hybrid with a share of 1/ε∞ = 0.089 of exact exchange (with ε∞ from HSE06 in our DFT code); the meta-GGA r²SCAN; or the GGA PBEsol. With less exact exchange a trapped carrier tends to spread further. The cell has 216 sites, on r²SCAN's lattice from our DFT code, with the Γ point alone, a cutoff of 400 eV and the PAW files B, Si_GW and Te_GW. The starting structure and the spin came from an earlier search over sites, shapes and spins, in r²SCAN and HSE06 in our DFT code. That state was first relaxed more tightly in HSE06 in that program. HSE06 relaxed it at that spin, aiming at forces under 0.05 eV/Å. Each method was then made self-consistent at that one structure and spin, from HSE06's orbitals. To show the one k-point's error, which is probably smaller in the hybrids, PBEsol was also run on a 2×2×2 Monkhorst–Pack mesh. The contact term includes VASP's perturbative term for the core's polarisation at B, which VASP finds with a GGA's potential in every method. It leaves out the frozen core's polarisation at Si and Te. The calculation is scalar-relativistic, with no spin–orbit coupling, and so has no g shift and no orbital term. It has no vibrations either. Nuclear spins, moments and abundances are from EasySpin's table, after Stone (IAEA INDC(NDS)-0658 and 0650).", "lab_check": "For nuclei other than transition-metal guests' own, the method passed its check against 73 measured couplings of 45 centres: HSE06's median error in a coupling's size was 7%, with 65 within 30%. DD-PBE0's was 7%, r²SCAN's 10% and PBEsol's 19%. HSE06's median error in 16 measured quadrupole couplings' sizes was 8%, and 58 of 71 centres had the point group of their source's model. Signs weren't checked, and many of the measured values were read from abstracts or from others' tables. Another 8 measured centres have no finished calculation.", "known_error": "In tests in HSE06 on a few centres, the largest coupling of the atom with the most spin changed by up to 7% in a cell twice as large (5 centres, in SiC, AlN, Si₃N₄ and HfO₂), by up to 3% with a higher cutoff and finer grids (9 centres), and by under 1% when relaxed further (10). In the first two of those tests, weaker couplings changed by up to 11% and 6%. All of those were at the Γ point. For five more centres in smaller cells of InGaZnO₄, In₂O₃ and ZnO, three of them at a mean-value point, the higher cutoff and finer grids changed none by over 4%. In narrower gaps the spin reaches further, and the errors are larger: for Se⁺ in Si, in PBEsol, 512 sites on a mesh changed the nearest Si's coupling by about 20%, and a weaker one by over a factor of two. Each PAW file was tested on a few small radicals or free ions, against all-electron X2C in PySCF in the same functional, with the coupling's operator by our own code. Each isotope below has VASP's error in a for the worst test with s-like spin, and for the worst with pure p or d spin, whose a comes from polarisation alone, where there was such a test. Those errors are percentages of the all-electron HSE06 value, and a positive one lies on the side away from zero. With p or d spin, much of r²SCAN's and PBEsol's difference from HSE06 in a is this error in the core's treatment, so b and the atoms' spins compare the functionals more fairly. The field gradients weren't tested in that way. Quadrupole couplings of B, Zn, Ga, Ge and In may be somewhat off. Searching 61 defects again, with three times the random moves, found a lower state at 7 of their 183 stable charges (4%).", "definitions": "Couplings are for H = S·A·I, with the state's whole spin S, and include the sign of the isotope's magnetic moment. The isotropic part a is the contact term. The axial part b is half of the dipolar principal value of largest size, so an axial tensor has a + 2b along its axis and a − b across it. At g = 2, 28.0 MHz splits a line by 1 mT. Vzz is the electric field gradient's principal value of largest size, and η is |Vxx − Vyy|/|Vzz|. In the methods other than HSE06, b and Vzz are from the principal values whose axes lie nearest to HSE06's. An atom's spin is the net spin, in electrons, of all the space that is nearer to it than to any other atom, so a vacancy's is shared among its neighbours. The parts by angular momentum are those within its PAW sphere, which misses much of a diffuse orbital and can take in some of a neighbour's. Places are in Å from the defect's middle. They and the axes are in the Cartesian frame of the primitive cell below. A small v is a vacancy.", "notes": ["In HSE06 24% of the net spin lies on the half of the cell's atoms that are furthest from the defect and from its main spins, so the cell is too small for this state, and its couplings would be quite different in a real crystal.", "In PBEsol the largest coupling of the atom with the most spin differs between the one k-point and the mesh by 28% of the larger, so the other methods' values may be rough too."], "structure_in_HSE06": {"in_words": "One B lies on a 4-fold site of Si, with 3 Si at 2.07 Å and 1 Te at 2.40 Å. One Te lies on a 4-fold site of Si, with 1 B at 2.40 Å and 3 Si at 2.66 Å. Those two atoms are 2.40 Å apart.", "atoms_as_element_x_y_z_spin": ["B -0.69 0.69 -0.69 0.04", "Te 0.69 -0.69 0.69 0.02", "Si -1.81 -0.65 -1.81 0.01", "Si -1.81 1.81 0.65 0.01", "Si 0.65 1.81 -1.81 0.01", "Si 2.29 0.70 2.29 0.08", "Si -0.70 -2.29 2.29 0.08", "Si 2.29 -2.29 -0.70 0.08"]}, "spin_on_all_atoms_by_element": {"HSE06": {"B": 0.04, "Si": 0.94, "Te": 0.01}, "DD-PBE0": {"B": 0.04, "Si": 0.94, "Te": 0.02}, "r²SCAN": {"B": 0.05, "Si": 0.94, "Te": 0.01}, "PBEsol": {"B": 0.04, "Si": 0.94, "Te": 0.02}, "PBEsol on the mesh": {"B": 0.04, "Si": 0.94, "Te": 0.03}}, "isotopes": {"¹²⁵Te": {"I": "1/2", "γ/2π_MHz/T": -13.545, "natural_abundance_percent": 7.07, "tests_on_radicals": {"with s-like spin": {"all_electron_a_in_HSE06_MHz": -3150, "VASP's_error_percent": {"HSE06": -4, "r²SCAN": -17, "PBEsol": 0}}, "with pure p spin": {"all_electron_a_in_HSE06_MHz": 307, "VASP's_error_percent": {"HSE06": 92, "r²SCAN": 212, "PBEsol": 50}}, "VASP's_error_in_b_in_HSE06_percent": 3}}, "¹¹B": {"I": "3/2", "γ/2π_MHz/T": 13.663, "Q_barn": 0.04059, "natural_abundance_percent": 80.1, "tests_on_radicals": {"with s-like spin": {"all_electron_a_in_HSE06_MHz": 375, "VASP's_error_percent": {"HSE06": 1, "r²SCAN": 2, "PBEsol": 4}}, "with pure p spin": {"all_electron_a_in_HSE06_MHz": -22.0, "VASP's_error_percent": {"HSE06": 99, "r²SCAN": -81, "PBEsol": 5}}, "VASP's_error_in_b_in_HSE06_percent": 2}}, "²⁹Si": {"I": "1/2", "γ/2π_MHz/T": -8.465, "natural_abundance_percent": 4.6832, "tests_on_radicals": {"with s-like spin": {"all_electron_a_in_HSE06_MHz": -416, "VASP's_error_percent": {"HSE06": 1, "r²SCAN": -5, "PBEsol": 2}}, "with pure p spin": {"all_electron_a_in_HSE06_MHz": -145, "VASP's_error_percent": {"HSE06": 3, "r²SCAN": -15, "PBEsol": 8}}, "VASP's_error_in_b_in_HSE06_percent": -1}}}, "about_the_shells": "No symmetry was imposed on the runs. The approximate point group has those of the crystal's operations that keep the nearby atoms within 0.07 Å (0.2 Å in a flexible network, if its bonds match), and the main spins and their couplings within 15%, in HSE06 or on a mesh if one was run. Spins and tensors are averaged over it, since the supercell and its k-point often have less symmetry than the defect. Where they split like nuclei by more than that, the group found is too low. A shell is the nuclei of one element that lie about as far from the defect's middle and whose principal values match within about 5% of the largest, by symmetry or by chance. Its values are their mean, and its place, neighbours and axis are those of one of them. Only the defect's own atoms, those with the most spin and the most strongly coupled are given, and none that lies nearly as close to the defect's image in the next cell. The values are for one frozen structure, whose spin can be gathered on fewer atoms than ESR finds. A real centre that hops or tunnels between like distortions shows their average, and one on another of the host's sites may differ.", "approximate_point_group": "C3v", "shells": [{"nucleus": "¹²⁵Te", "count": 1, "role": "the defect's own", "place_Å": "0.69 -0.69 0.69", "from_the_nearest_atom_with_the_most_spin_Å": 2.66, "neighbours": "1 B at 2.40 Å and 3 Si at 2.66 Å", "spin_on_each_atom": {"HSE06": 0.015, "DD-PBE0": 0.019, "r²SCAN": 0.009, "PBEsol": 0.023, "PBEsol on the mesh": 0.025}, "spin_in_its_sphere_in_HSE06": {"s": 0.038, "p": -0.017, "d": 0.001}, "isotropic_a_MHz": {"HSE06": -3027, "DD-PBE0": -2855, "r²SCAN": -2851, "PBEsol": -2452, "PBEsol on the mesh": -2130}, "axial_b_MHz": {"HSE06": -9.77, "DD-PBE0": -7.58, "r²SCAN": -7.51, "PBEsol": -5.53, "PBEsol on the mesh": -3.2}, "principal_values_in_HSE06_MHz": [-3046, -3017, -3017], "axis_of_b_in_HSE06": "0.58 -0.58 0.58"}, {"nucleus": "¹¹B", "count": 1, "role": "the defect's own", "place_Å": "-0.69 0.69 -0.69", "from_the_nearest_atom_with_the_most_spin_Å": 4.22, "neighbours": "3 Si at 2.07 Å and 1 Te at 2.40 Å", "spin_on_each_atom": {"HSE06": 0.045, "DD-PBE0": 0.045, "r²SCAN": 0.049, "PBEsol": 0.041, "PBEsol on the mesh": 0.038}, "spin_in_its_sphere_in_HSE06": {"s": 0.001, "p": 0.018}, "isotropic_a_MHz": {"HSE06": 2.14, "DD-PBE0": 2.5, "r²SCAN": 7.97, "PBEsol": 2.24, "PBEsol on the mesh": 4.38}, "core's_part_of_a_in_HSE06_MHz": -3.21, "axial_b_MHz": {"HSE06": 2.45, "DD-PBE0": 2.53, "r²SCAN": 3.01, "PBEsol": 2.16, "PBEsol on the mesh": 2.05}, "principal_values_in_HSE06_MHz": [7.04, -0.31, -0.31], "axis_of_b_in_HSE06": "0.58 -0.58 0.58", "quadrupole_coupling_eQVzz/h_MHz": {"HSE06": 2.43, "DD-PBE0": 2.32, "r²SCAN": 2.38, "PBEsol": 2.24, "PBEsol on the mesh": 2.18}, "η_in_HSE06": 0.0}, {"nucleus": "²⁹Si", "count": 3, "role": "the one with the most spin in HSE06", "place_Å": "2.29 -2.29 -0.70", "neighbours": "3 Si at 2.34 Å and 1 Te at 2.66 Å", "spin_on_each_atom": {"HSE06": 0.078, "DD-PBE0": 0.075, "r²SCAN": 0.08, "PBEsol": 0.065, "PBEsol on the mesh": 0.06}, "spin_in_its_sphere_in_HSE06": {"s": 0.001, "p": 0.025, "d": 0.001}, "isotropic_a_MHz": {"HSE06": -8.1, "DD-PBE0": -6.65, "r²SCAN": -14.3, "PBEsol": -6.02, "PBEsol on the mesh": -14.8}, "axial_b_MHz": {"HSE06": -8.1, "DD-PBE0": -7.88, "r²SCAN": -8.65, "PBEsol": -6.73, "PBEsol on the mesh": -6.11}, "principal_values_in_HSE06_MHz": [-24.3, -0.01, 0.0], "axis_of_b_in_HSE06": "0.59 -0.59 -0.56"}, {"nucleus": "²⁹Si", "count": 3, "place_Å": "0.81 -6.26 6.26", "from_the_nearest_atom_with_the_most_spin_Å": 5.81, "neighbours": "4 Si at 2.36 Å", "spin_on_each_atom": {"HSE06": 0.005, "DD-PBE0": 0.005, "r²SCAN": 0.006, "PBEsol": 0.005, "PBEsol on the mesh": 0.006}, "spin_in_its_sphere_in_HSE06": {"s": 0.002, "p": 0.001}, "isotropic_a_MHz": {"HSE06": -20.2, "DD-PBE0": -19.6, "r²SCAN": -19.2, "PBEsol": -20.2, "PBEsol on the mesh": -16.0}, "axial_b_MHz": {"HSE06": -0.24, "DD-PBE0": -0.25, "r²SCAN": -0.26, "PBEsol": -0.23, "PBEsol on the mesh": -0.26}, "principal_values_in_HSE06_MHz": [-20.6, -20.0, -19.8], "axis_of_b_in_HSE06": "-0.53 0.60 -0.60"}, {"nucleus": "²⁹Si", "count": 6, "place_Å": "0.80 4.65 6.26", "from_the_nearest_atom_with_the_most_spin_Å": 5.79, "neighbours": "4 Si at 2.35 to 2.36 Å", "spin_on_each_atom": {"HSE06": 0.005, "DD-PBE0": 0.005, "r²SCAN": 0.005, "PBEsol": 0.005, "PBEsol on the mesh": 0.006}, "spin_in_its_sphere_in_HSE06": {"s": 0.002, "p": 0.001}, "isotropic_a_MHz": {"HSE06": -18.4, "DD-PBE0": -17.9, "r²SCAN": -17.6, "PBEsol": -18.6, "PBEsol on the mesh": -14.8}, "axial_b_MHz": {"HSE06": -0.24, "DD-PBE0": -0.25, "r²SCAN": -0.27, "PBEsol": -0.22, "PBEsol on the mesh": -0.25}, "principal_values_in_HSE06_MHz": [-18.9, -18.2, -18.1], "axis_of_b_in_HSE06": "0.66 -0.51 -0.56"}, {"nucleus": "²⁹Si", "count": 3, "place_Å": "0.80 -6.26 0.80", "from_the_nearest_atom_with_the_most_spin_Å": 4.49, "neighbours": "4 Si at 2.36 Å", "spin_on_each_atom": {"HSE06": 0.002, "DD-PBE0": 0.002, "r²SCAN": 0.002, "PBEsol": 0.003, "PBEsol on the mesh": 0.003}, "spin_in_its_sphere_in_HSE06": {"s": 0.002}, "isotropic_a_MHz": {"HSE06": -18.5, "DD-PBE0": -18.1, "r²SCAN": -18.1, "PBEsol": -20.0, "PBEsol on the mesh": -14.3}, "axial_b_MHz": {"HSE06": 0.11, "DD-PBE0": 0.09, "r²SCAN": 0.13, "PBEsol": 0.07, "PBEsol on the mesh": 0.06}, "principal_values_in_HSE06_MHz": [-18.7, -18.5, -18.3], "axis_of_b_in_HSE06": "0.71 0.00 0.71"}, {"nucleus": "²⁹Si", "count": 3, "place_Å": "-4.63 -0.81 0.81", "from_the_nearest_atom_with_the_most_spin_Å": 4.46, "neighbours": "4 Si at 2.36 Å", "spin_on_each_atom": {"HSE06": 0.001, "DD-PBE0": 0.002, "r²SCAN": 0.001, "PBEsol": 0.002, "PBEsol on the mesh": 0.003}, "spin_in_its_sphere_in_HSE06": {"s": 0.002}, "isotropic_a_MHz": {"HSE06": -14.8, "DD-PBE0": -14.7, "r²SCAN": -14.6, "PBEsol": -16.6, "PBEsol on the mesh": -12.1}, "axial_b_MHz": {"HSE06": 0.09, "DD-PBE0": 0.08, "r²SCAN": 0.1, "PBEsol": 0.06, "PBEsol on the mesh": 0.04}, "principal_values_in_HSE06_MHz": [-15.0, -14.8, -14.6]}, {"nucleus": "²⁹Si", "count": 3, "place_Å": "4.90 -2.17 2.17", "from_the_nearest_atom_with_the_most_spin_Å": 3.88, "neighbours": "4 Si at 2.35 to 2.36 Å", "spin_on_each_atom": {"HSE06": 0.009, "DD-PBE0": 0.009, "r²SCAN": 0.01, "PBEsol": 0.009, "PBEsol on the mesh": 0.008}, "spin_in_its_sphere_in_HSE06": {"p": 0.001}, "isotropic_a_MHz": {"HSE06": -1.02, "DD-PBE0": -0.95, "r²SCAN": -1.58, "PBEsol": -0.64, "PBEsol on the mesh": -3.6}, "axial_b_MHz": {"HSE06": -0.64, "DD-PBE0": -0.62, "r²SCAN": -0.75, "PBEsol": -0.56, "PBEsol on the mesh": -0.47}, "principal_values_in_HSE06_MHz": [-2.31, -0.43, -0.33], "axis_of_b_in_HSE06": "0.63 0.55 -0.55"}], "agreement_between_methods": {"about": "Each is against HSE06. The overlap is 1 − Σ|s − s′|/Σ(|s| + |s′|) over all atoms, and is 1 where their spins are the same. The counts and the mean are over the shells above that have a principal value of 5 MHz or more in HSE06, and the mean is of the changes' sizes, in the principal value whose axis lies nearest to that of HSE06's largest.", "DD-PBE0": {"overlap_of_the_atoms'_spins": 0.99, "shells_with_the_same_sign_of_a": "7 of 7", "same_strongest_shell": true, "mean_change_in_the_largest_principal_value_percent": 4}, "r²SCAN": {"overlap_of_the_atoms'_spins": 0.97, "shells_with_the_same_sign_of_a": "7 of 7", "same_strongest_shell": true, "mean_change_in_the_largest_principal_value_percent": 21}, "PBEsol": {"overlap_of_the_atoms'_spins": 0.95, "shells_with_the_same_sign_of_a": "7 of 7", "same_strongest_shell": true, "mean_change_in_the_largest_principal_value_percent": 9}}, "host_crystal": {"space_group": "Fd-3m", "primitive_cell_Å": ["0.0000 2.7221 -2.7221", "-2.7221 -2.7221 0.0000", "0.0000 2.7221 2.7221"], "supercell_matrix": [[-3, -6, -3], [-3, 0, 3], [-3, 0, -3]], "nearest_image_Å": 16.3}, "run_times": ["a rough start in PBEsol or PBEsol+U, an HSE06 relaxation, and the couplings in HSE06 and then in the three other methods, and in PBEsol on a mesh, in VASP (216 atoms): 3,158 s on 32 vCPUs (Intel Xeon)."]}